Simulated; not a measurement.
{"formula": "Sc3NiAl2", "space_group": "P4/mmm", "property": "electric field gradients and quadrupole couplings", "method": {"name": "r²SCAN", "program": "our DFT code", "known_error": "In our tests on 74 crystals, 83 quadrupole couplings of various elements lay typically 10% from the measured ones, and within 25% four times in five, though small ones can be far off."}, "notes": ["The gradients are for atoms at rest. Vzz is the tensor's principal value of largest size. A coupling is the size of eQVzz/h, for the isotope's tabulated quadrupole moment Q (Stone, IAEA, INDC(NDS)-0833, 2021). A site's number counts its element's sites in the structure's order.", "The gradient at Ni is less sure than the known error says. In our repeats of gradients over 0.3 × 10²¹ V/m² that passed our other checks, our DFT code's and VASP's sizes differed by over a quarter at 17 of 48 sites of Ni and 12 of 44 of Ir, against 4% of all others."], "caution": "Some of these results are doubtful; see the notes after them.", "values": {"sites": {"Sc1": {"Vzz_1e21_V_per_m2": 0.5, "asymmetry": 0.0, "isotope": "45Sc", "quadrupole_coupling_size_MHz": 2.67, "highest_NQR_line_MHz": 0.573}, "Sc2": {"Vzz_1e21_V_per_m2": 1.16, "asymmetry": 0.0, "isotope": "45Sc", "quadrupole_coupling_size_MHz": 6.15, "highest_NQR_line_MHz": 1.32}, "Ni": {"Vzz_1e21_V_per_m2": -0.32, "asymmetry": 0.0, "isotope": "61Ni", "quadrupole_coupling_size_MHz": 1.27, "highest_NQR_line_MHz": 0.635}, "Al": {"Vzz_1e21_V_per_m2": -0.47, "asymmetry": 0.0, "Vzz_axis": "along c", "isotope": "27Al", "quadrupole_coupling_size_MHz": 1.66, "highest_NQR_line_MHz": 0.499}}}, "structure": {"cell": {"a": 3.258, "c": 10.201}, "sites": [["Sc", "1a", 0, 0, 0], ["Sc", "2g", 0, 0, 0.3541], ["Ni", "1d", 0.5, 0.5, 0.5], ["Al", "2h", 0.5, 0.5, 0.1763]], "relaxed_in": "r²SCAN", "starting_structure": "a calculated one from the Alexandria database"}, "ground_state": {"method": "r²SCAN", "program": "our DFT code", "energy_above_hull_meV_per_atom": 55, "magnetic_order": "none"}, "notes_on_the_results": {"notes": ["By Löwdin's projections, Al's p orbital along the axis of Vzz holds 0.93 electrons, and the two across it 0.83 each on average. These counts move charge from anions to cations, so they compare only between sites with like neighbours, and to about 0.03 electron. In our tests an imbalance of under 0.2 electron followed the gradient poorly.", "At Sc1, Sc2 and Ni, a coarser mesh of k-points may change the gradient by up to a quarter, or by 0.04 × 10²¹ V/m² where it is small."]}, "run_times": {"this_property": ["Our DFT code, r²SCAN single point with electric field gradients (6 atoms, 3,610 k-points): 9 s on 16 vCPUs (AMD EPYC).", "Our DFT code, r²SCAN single point with electric field gradients (6 atoms, 1,800 k-points): 16 s on 4 vCPUs (AMD EPYC).", "Our DFT code, r²SCAN single point (6 atoms, 864 k-points): 13 s on 4 vCPUs (AMD EPYC).", "Together these used 4.3 vCPU-minutes."]}}